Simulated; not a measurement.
{"formula": "MgIr2Si", "space_group": "Cmcm", "property": "Mössbauer parameters", "of": {"nucleus": "193Ir"}, "method": {"name": "r²SCAN", "program": "dft", "known_error": "These runs use's own PAW data, which differ from the ground state's."}, "notes": ["Spin–orbit coupling is left out, which can move the gradients at and beside Ir. In our tests it moved some heavy elements' by next to nothing, and Bi's in Bi₂Se₃ by over half."], "caution": "The crystal's structure or ground state is in some doubt; see the notes after the results.", "values": {"sites": {"Ir": {"isomer_shift_mm_per_s": -0.52, "quadrupole_splitting_mm_per_s": 0.71, "Vzz_1e21_V_per_m2": 4.24, "asymmetry": 0.72, "Vzz_axis": "along a"}}}, "structure": {"cell": {"a": 2.953, "b": 10.66, "c": 7.247}, "sites": [["Mg", "4c", 0, 0.0253, 0.25], ["Ir", "8f", 0, 0.364, 0.0299], ["Si", "4c", 0, 0.7594, 0.25]], "relaxed_in": "r²SCAN", "starting_structure": "a calculated one from the Open Quantum Materials Database"}, "ground_state": {"method": "r²SCAN", "program": "dft", "energy_above_hull_meV_per_atom": 61, "magnetic_order": "none"}, "notes_on_the_results": {"notes": ["The parameters are for atoms at rest. Velocities are for the γ ray of 73 keV. The splitting has the sign of eQVzz, for the ground level's tabulated quadrupole moment Q of +751 mb (Stone, IAEA, INDC(NDS)-0833, 2021).", "By Löwdin's projections in the DFT code, Ir's d orbitals hold 8.27 electrons, and dxy + dx²−y² − (dxz + dyz)/2 − dz² is +0.08, with z along the axis of Vzz. These counts move charge from anions to cations, so they compare only between sites with like neighbours, and to about 0.03 electron. A positive imbalance makes Vzz more positive, but uneven p orbitals, which aren't counted, often outweigh it.", "The isomer shift is against Ir metal, from the density at the nucleus by a straight line that is fitted to the measured shifts of 7 sites. So few sites make the known error itself unsure, and five of them are complex ions, which we calculated in salts of our own choice.", "The remaining notes are on the crystal's structure and ground state.", "Another structure of this formula, one from Alexandria in space group P4/mmm, lies 37 meV per atom below the crystal."]}, "run_times": {"this_property": ["r²SCAN single point with electric field gradients (8 atoms, 3,600 k-points): 2.2 min on 4 vCPUs (Intel Xeon).", "r²SCAN single point with electric field gradients on a coarser k-mesh as a check (8 atoms, 1,800 k-points): 1.8 min on 4 vCPUs (Intel Xeon).", "r²SCAN single point (8 atoms, 864 k-points): 60 s on 4 vCPUs (Intel Xeon).", "Together these used 20 vCPU-minutes."]}}